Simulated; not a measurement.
{"formula": "EuCu5In", "space_group": "R-3m", "property": "orbital make-up of the electronic states", "method": {"name": "r²SCAN, with Löwdin's projections of the states", "program": "our DFT code", "known_error": "In our tests on 61 crystals, our DFT code and VASP agreed within 0.05 eV on a centre and 1 point on a share nine times in ten, but another choice of orbitals often changes a share by 10 to 60% of itself, and typically moves a centre by 0.1 eV, or by 0.3 for an early metal's d and 0.7 for a metal's p."}, "notes": ["Our DFT code projects the states on free atoms' orbitals, made orthogonal by Löwdin's method, and our own script averages over energy, so counts and shares are approximate.", "A shell's centre is the mean energy of the middle 80% of its filled states, over all its element's atoms, and its marks are the means around their 10% and 90% points. Its count includes its share of the bonds, so a formally empty shell has one too.", "Energies are from the Fermi level, and states are counted down to −12 eV, or −17 for Eu 5d, In 5s and In 5p. A shell may have gaps between its marks, so its centre is a mean and needn't be a level. Weight in a distant band can pull a mark far out, and the centre too.", "Densities of states are of both spins, and are converged to about 5%, except beside narrow peaks and in dips. Those at the Fermi level are averaged over about 0.1 eV, so beside a steep edge they take in its tail.", "The rest of the states lies in shells that aren't named, such as most elements' outer s, or in no orbital, as between the atoms. Most metals' empty p shells aren't projected on, so their neighbours' counts and shares take in part of that weight.", "The d shell of Eu is wide enough to take in part of the neighbours' states, so its weight in the filled states and at the Fermi level can be too high.", "These states are calculated without spin–orbit coupling, which would split Eu 4f and In 5p.", "The remaining notes are on the crystal's structure and ground state.", "r²SCAN puts Eu's filled 4f levels too high, which narrows the gap of a compound of divalent Eu or closes it, and its volume can be 5% too small. It also binds trivalent Eu too weakly, by about 0.6 eV for each Eu atom beyond its usual error, in our test against measurement.", "r²SCAN can choose the wrong magnetic order in a metal."], "structure": {"cell": {"a": 5.042, "c": 30.181}, "sites": [["Eu", "3a", 0, 0, 0], ["Eu", "3b", 0, 0, 0.5], ["Cu", "6c", 0, 0, 0.1659], ["Cu", "6c", 0, 0, 0.3012], ["Cu", "18h", 0.1664, 0.8336, 0.901], ["In", "6c", 0, 0, 0.3892]], "relaxed_in": "r²SCAN", "starting_structure": "a measured one from the Crystallography Open Database"}, "values": {"filled_shells": {"Eu 5d": {"electrons_per_atom": 2.2, "centre_eV": -3.2, "lower_mark_eV": -6.4, "upper_mark_eV": -0.5}, "Eu 4f": {"electrons_per_atom": 6.8, "centre_eV": -0.42, "lower_mark_eV": -0.6, "upper_mark_eV": -0.3}, "Cu 3d": {"electrons_per_atom": 9.8, "centre_eV": -3.08, "lower_mark_eV": -4.2, "upper_mark_eV": -2.1}, "In 5s": {"electrons_per_atom": 1.2, "centre_eV": -5.99, "lower_mark_eV": -8.1, "upper_mark_eV": -1.7}, "In 5p": {"electrons_per_atom": 2.5, "centre_eV": -2.78, "lower_mark_eV": -5.8, "upper_mark_eV": -0.4}}, "states_at_the_fermi_level_per_eV_per_atom": 0.45, "mean_states_per_eV_per_atom_in_ranges_from_the_fermi_level": {"−1.5 to 0 eV": 1.03, "−0.3 to 0 eV": 0.61, "0 to 0.3 eV": 0.45, "0 to 1.5 eV": 0.37}, "shares_at_the_fermi_level_percent": {"In 5p": 21, "Eu 4f": 20, "Eu 5d": 17, "Cu 3d": 16, "In 5s": 2, "the rest": 24}, "states_at_the_fermi_level_per_eV_per_atom_of_its_element": {"Eu 5d": 0.55, "Eu 4f": 0.62, "Cu 3d": 0.1, "In 5s": 0.056, "In 5p": 0.67}}, "ground_state": {"method": "r²SCAN", "program": "our DFT code", "energy_above_hull_meV_per_atom": 6, "magnetic_order": "antiferromagnetic"}, "notes_on_the_results": {"notes": ["Within 1.5 eV of the Fermi level the density of states, per eV and atom and averaged over about 0.1 eV, is highest (3.85) at −0.40 eV. It stays above half of that from −0.53 to −0.28 eV. Within 1.5 eV of the Fermi level it is lowest (0.18) at the upper end of that range."]}, "run_times": {"this_property": ["Our DFT code, r²SCAN single point with density of states (56 atoms, 84 k-points, 416-point k-mesh for the density of states, spin-polarised): 40 min on 16 vCPUs (AMD EPYC)."]}}